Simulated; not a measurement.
{"material": "amorphous Si₅₁B₃₇P₁₂ oxide", "nominal_atomic_percent": {"B": 12.87, "O": 65.22, "P": 4.17, "Si": 17.74}, "how_its_cells_were_made": "The learned potential PET-MAD-S 1.6 cooled 6 melts of about 100 atoms (starting temperature 4200 to 4500 K) at 120 K/ps, with its pressure corrected to DFT's, to 45% of their starting temperature, and then to 300 K in a few ps. VASP, in r²SCAN+rVV10 without spin, then relaxed each glass's atoms and volume at 0 K. Springs kept the hot anions from pairing. So fast a quench leaves more disorder than a real glass has, and the composition may really crystallise or unmix.", "cell": "Number 2 of 6. One cell's values scatter about the glass's.", "atoms_in_the_cell": {"B": 14, "O": 67, "P": 4, "Si": 18}, "structure": {"method": "A learned potential's quench, last relaxed in r²SCAN+rVV10 by our DFT code.", "cubic_cell_side_angstrom": 11.27, "positions_angstrom": {"B": [[10.17, 11.02, 9.25], [4.42, 4.08, 1.61], [4.65, 0.2, 3.41], [4.87, 10.14, 9.25], [1.14, 9.24, 5.7], [2.92, 1.36, 6.39], [2.31, 5.08, 6.0], [8.43, 1.43, 9.04], [1.02, 10.57, 3.57], [1.05, 2.9, 5.8], [8.3, 11.24, 1.22], [3.99, 8.01, 9.95], [4.68, 7.5, 4.51], [7.95, 5.43, 7.48]], "O": [[7.19, 11.11, 0.43], [4.11, 10.26, 8.09], [4.53, 9.24, 10.22], [1.22, 10.23, 0.5], [5.21, 1.49, 11.15], [9.01, 2.05, 7.98], [5.17, 1.38, 3.97], [10.07, 3.06, 2.63], [8.49, 6.6, 7.03], [4.15, 2.79, 1.92], [3.21, 5.85, 6.7], [10.77, 5.7, 1.39], [11.07, 9.34, 6.09], [4.35, 10.43, 4.21], [4.31, 4.5, 0.33], [1.42, 7.8, 5.34], [10.28, 5.41, 3.9], [4.62, 3.6, 4.97], [6.42, 10.22, 5.62], [2.67, 1.12, 0.49], [5.15, 6.2, 4.84], [10.88, 5.58, 10.11], [7.42, 4.54, 6.62], [10.61, 9.98, 10.0], [2.08, 5.51, 4.68], [8.83, 9.22, 7.27], [1.7, 4.02, 6.51], [3.38, 7.45, 3.71], [8.87, 1.21, 1.26], [4.49, 8.41, 5.7], [6.15, 6.13, 10.5], [0.07, 2.32, 6.68], [9.59, 0.27, 6.11], [1.7, 0.19, 2.77], [5.69, 8.36, 3.82], [10.95, 0.32, 8.31], [4.35, 1.49, 6.37], [9.96, 3.44, 0.12], [6.9, 4.32, 4.05], [10.57, 7.52, 8.36], [0.15, 1.4, 0.93], [8.96, 9.52, 4.54], [5.91, 10.97, 9.38], [2.03, 9.4, 6.94], [7.87, 5.12, 8.81], [2.19, 1.96, 5.51], [0.93, 7.97, 10.36], [4.52, 0.2, 2.08], [1.56, 6.14, 8.61], [1.05, 6.98, 3.0], [2.4, 0.59, 7.43], [11.07, 10.14, 3.1], [1.94, 10.24, 9.29], [8.93, 0.24, 9.54], [3.68, 7.69, 8.65], [9.85, 7.84, 2.72], [8.55, 5.71, 0.02], [4.03, 5.18, 9.15], [6.65, 2.31, 5.69], [9.13, 3.29, 5.02], [8.13, 7.64, 9.4], [1.59, 10.16, 4.71], [8.72, 10.17, 1.96], [3.85, 7.09, 10.95], [4.78, 4.95, 2.59], [0.48, 3.27, 4.55], [7.31, 1.85, 9.7]], "P": [[2.02, 6.99, 4.21], [5.18, 2.18, 5.27], [2.58, 10.4, 7.9], [5.39, 9.44, 4.94]], "Si": [[9.63, 9.42, 3.08], [0.33, 6.81, 9.37], [10.26, 1.31, 7.18], [7.62, 3.65, 5.34], [4.15, 1.41, 1.07], [5.36, 4.85, 4.08], [0.85, 9.57, 10.36], [10.74, 6.5, 2.78], [7.67, 6.19, 10.02], [9.59, 9.92, 5.99], [4.61, 5.69, 10.58], [10.03, 5.07, 0.11], [6.48, 0.7, 10.52], [10.35, 3.77, 4.04], [10.09, 2.27, 1.24], [9.01, 7.8, 8.02], [1.4, 0.42, 1.19], [3.12, 6.19, 8.26]]}}, "density": {"method": "The volume that VASP's r²SCAN+rVV10 gave after the learned potential's quench.", "known_error": "It was 4% from the measured density (root mean square) in 45 oxide glasses and dense films.", "g_per_cm3": 2.15}, "thermal_conductivity": {"method": "Calculated by the harmonic theory of Allen and Feldman, in r²SCAN+rVV10 without spin, by our plane-wave PAW DFT code. That relaxed the cell's atoms again at its volume, to 0.003 eV/Å, and found its force constants by perturbation theory, at 500 eV and Γ. They were interpolated to 4×4×4 wavevectors, with the long-ranged forces of the Born charges. A mode's diffusivity sums its couplings to the others by the heat flux, and we gave that sum's delta function a Gaussian's standard deviation of 1.7 meV, which is four spacings of the lower half of the modes. The modes have Bose–Einstein statistics, and the structure is frozen at every temperature. Anharmonicity, the long free paths of sound waves, any electrons' heat and a film's interfaces are left out.", "known_error": "It usually reads low, and it failed its check on films. For about 55 bulk oxide glasses at room temperature, it gave a median 0.8 of the measured value, and 0.65 to 1.1 for eight in ten. About a quarter of those were measured as diffusivities, which we multiplied by our own heat capacities. For 19 oxide and nitride films the median was 0.8 too, but that range was 0.5 to 1.6, and it predicted the changes between one laboratory's films no better than assuming none. In–Zn and In–Ga–Zn oxides read 0.45 to 0.75, and no oxide of Hf or Zr could be checked. Other temperatures are nearly unchecked, and the cold values can be much lower still, as Si₃N₄'s was at 100 K.", "cautions": ["Some of these results are doubtful; see the notes after them."], "at_300_k_w_per_m_k": 0.794, "along_x_y_and_z_at_300_k_w_per_m_k": [0.766, 0.874, 0.74], "by_temperature_w_per_m_k": {"100 K": 0.398, "150 K": 0.544, "200 K": 0.651, "250 K": 0.732, "300 K": 0.794, "400 K": 0.882, "500 K": 0.941, "600 K": 0.98}, "notes_on_the_results": {"cautions": ["In this cell, some interpolated modes away from Γ are imaginary, and are left out."]}}, "dielectric_response": {"method": "Perturbation theory in r²SCAN+rVV10 by our DFT code, on a shifted 2×2×2 mesh, with the ions' part from the harmonic modes at Γ. One soft mode can dominate that part in a cell.", "known_error": "These weren't themselves checked against measurements. In 356 oxide cells both constants were a median 2% above those of a method in VASP, whose static constant erred by about 25% against measured oxides. That one was 1.6 to 1.8 times too high for five of nine films with much La or Zr, and only 0.4 to 0.6 of the four highest measured constants, those of Nb₂O₅, SrTa₂O₆, LaLuO₃ and a bismuth borate.", "electronic_dielectric_constant": 2.16, "static_dielectric_constant": 3.78, "mean_born_charges_e": {"B": 2.28, "O": -1.56, "P": 3.46, "Si": 3.26}}, "run_times": ["r²SCAN+rVV10 relaxation, perturbation theory with a field and Allen–Feldman sums in our DFT code (103 atoms): 343 s on 16 vCPUs (AMD EPYC)."]}